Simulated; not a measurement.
{"title": "First ligand exchange, on hydroxylated monoclinic HfO₂(-111), with 2.3 terminal OH and 2.3 bridging OH per nm²: TaF₅ monomer binds at O–H and loses F as HF", "sort": "first ligand exchange", "process": "Steps of this sort occur in a precursor's half-cycle of atomic layer deposition. These molecules and this surface are one of many combinations that were calculated for comparison, and need not be a working process.", "equation": "O–H* + TaF₅ → O–TaF₄* + HF", "notation": "A star marks what is bound to the surface. TaF₅ arrives as a monomer. Such compounds can form dimers or chains, and the energies leave out what it takes to part those.", "surface": "hydroxylated monoclinic HfO₂(-111), with 2.3 terminal OH and 2.3 bridging OH per nm²", "molecules": ["TaF₅, tantalum pentafluoride", "HF, hydrogen fluoride"], "series": [{"series": "on several surfaces: TaF₅ monomer binds at X–H and loses F as HF", "what_changes": "the surface", "here": "hydroxylated monoclinic HfO₂(-111), with 2.3 terminal OH and 2.3 bridging OH per nm²"}, {"series": "on hydroxylated monoclinic HfO₂(-111), with 2.3 terminal OH and 2.3 bridging OH per nm²: MF₅ binds at O–H and loses F as HF", "what_changes": "the central atom M", "here": "Ta (monomer)"}, {"series": "on hydroxylated monoclinic HfO₂(-111), with 2.3 terminal OH and 2.3 bridging OH per nm²: TaL₅ binds at O–H and loses L as HL", "what_changes": "the ligand L", "here": "F (monomer)"}], "method": {"slab": "The slab was cut from the bulk crystal, with 3 trilayers, of which the lowest is held. Water was split on it, at places that were sought with the learned potential PET-MAD and ranked in r²SCAN+rVV10. Its back has the same ending, which is held too. The cell has r²SCAN+rVV10's own lattice constants. A terminal OH can lean over to bridge two Hf at almost no change of energy, so an adsorbate can move it. On the like face of ZrO₂ every OH is bridging. For this record DFT relaxed all but the 45 held atoms of the slab's 126 (Hf₃₆H₁₂O₇₈), in a periodic cell of 11.87 by 12.09 Å at 114° (1.31 nm²) that is 25 Å high. Any DFT that went into making the slab beforehand, as for its lattice constants, was done in our DFT code, another plane-wave PAW code.", "dft": "Plane-wave PAW DFT in VASP 6.6.1, with a cutoff of 500 eV, the Γ point alone, Gaussian smearing of 0.01 eV and a dipole correction. Each gas is one molecule in a box, at the same cutoff. The PAW datasets are VASP's F_GW_new, H_GW, Hf_sv_GW, O_GW_new and Ta_sv_GW, whose projectors are applied in real space on slabs. Structures were converged on r²SCAN+rVV10's own forces, to 0.03 eV/Å unless a doubt says otherwise, by our optimiser, in which a learned potential only chooses the next point. Each energy is then a single point from a fresh start, with its total moment held at a whole number. Where a closed shell on a slab had orbitals that polarise easily, or a narrow gap, a start with opposed moments was tried too, and a triplet if that won, if the gap was narrow or, in r²SCAN+rVV10, if one atom had filled and empty levels close together. A molecule with a small gap was tried at other total moments. Other methods began from r²SCAN+rVV10's moments, and on a slab kept an open shell's total. The lowest state is given, and that search can miss a lower one. The values in HSE06-D3(BJ), rev-vdW-DF2 and RPBE are such single points on r²SCAN+rVV10's structures, and not those methods' own minima or saddles. RPBE has no dispersion term, so can put a state that dispersion binds, as it does a large adsorbed molecule, far too high. Short launches in RPBE start each run, seed its spins, and print the charges of r²SCAN+rVV10's orbitals, which they then hold still. Their energies and forces, of which VASP can warn, aren't used.", "search": "Paths were searched with the potential PET-MAD (PET-MAD-S 1.6, learned from r²SCAN without spin), with D3(BJ) added. From 26 choices of reacting atoms it relaxed 224 poses with the bonds half made, tried to climb from 32 of them to saddles, and drove the bonds from 20 other starts, and found 17 paths, repeats included. The choices were of these sorts: at an OH bonded to one Hf, with that group's own hydrogen; at an OH bonded to two Hf, with that group's own hydrogen; at an OH bonded to two Hf, with the proton of a neighbour, an OH bonded to one Hf; at an OH bonded to one Hf, with the proton of a neighbour, an OH bonded to two Hf; at an O atom bonded to three Hf, with the proton of a neighbour, an OH bonded to two Hf; at an O atom bonded to three Hf, with the proton of a neighbour, an OH bonded to one Hf; at an OH bonded to one Hf, with that group's own hydrogen, from a start that also touches an O atom bonded to three Hf; at an OH bonded to two Hf, with that group's own hydrogen, from a start that also touches an OH bonded to one Hf; and 2 more. A second learned potential made 185 further searches for saddles and relaxed 200 poses of the adsorbed gas. The path that is given began as the second potential's proposal. 7 of the lowest paths were then tried in DFT. The record gives one that runs downhill from the gas if there is one, and otherwise the lowest, preferring those without side reactions. Each saddle has a negative curvature in DFT, and was followed down on both sides. A lower path, or another reaction altogether, may exist. Any barrier between the gas and the path's start wasn't searched for in DFT.", "zero_point_terms": "They are harmonic, from the vibrations of 13 atoms at and around the reacting bonds, with all the others held. Each is for r²SCAN+rVV10's own states, and needn't suit a method whose value is between others. DFT's are from central differences of 0.03 Å, which soften the turning of an X–H, so that a free H₂'s or HF's reads up to about 200i cm⁻¹. "}, "known_errors": ["This sort of step missed our check against measurements. Against 4 measured apparent activation energies, of silanes with silica's OH and of water with Al–CH₃, with zero-point terms added, r²SCAN+rVV10 was off by 0.27 eV on average (31% of their mean size), and too low in 2. On the same structures the error was 0.26 eV (30%) in HSE06-D3(BJ), 0.28 eV (33%) in rev-vdW-DF2, 0.48 eV (56%) in RPBE. Of 5 differences over 0.3 eV between those cases, r²SCAN+rVV10 had the right sign in 3, and was off by 0.45 eV (55%) on average. One reference was measured in supercritical CO₂, and one is our slope through two measured rates. No barrier of a metal precursor, or on a nitride, was checked. As a rough test of energies, one molecule's ligand exchanges in r²SCAN+rVV10 released this share of a whole cycle's measured heat, which includes the film's condensation: 72% for Al₂O₃. These checks, and any counts of repeated searches, are from calculations in our DFT code, another code. On our DFT code's structures for 81 cases, VASP's barriers and energies differed from that code's by a mean 0.016 eV in r²SCAN+rVV10 (1.4% of their mean size), by 0.009 eV or less in HSE06-D3(BJ) and RPBE (under 1%), and by 0.031 eV in rev-vdW-DF2 (3%). In the 38 quickest of 64 cases that were repeated whole, r²SCAN+rVV10's values differed by a median 0.013 eV (1%). But three of those searches ended with another path or site, and had values up to fourfold, or 1.5 eV, apart.", "In 97 random steps of this kind, searched with one potential, a second search with twice the tries found a path more than 0.1 eV lower, or one with no barrier, in 16, where barriers averaged 0.9 eV. Three slower ones hadn't ended, and neither search can find a mechanism that wasn't among its routes.", "In our DFT code, a finer k-mesh moved barriers and reaction energies by under 0.01 eV on average (under 1%), and by 0.17 eV at most.", "Energies are electronic ones, extrapolated to no smearing, with no zero-point, thermal or entropy terms and no spin–orbit coupling. They hold for this slab and coverage, and the slab's size wasn't varied for this case."], "doubts": ["Some of these results are doubtful; see the notes after them."], "reacting_bonds": {"site_and_mechanism": "at an OH bonded to two Hf, with the proton of a neighbour, an OH bonded to one Hf", "bonds_to_form": ["H124–F128", "Ta127–O115"], "bonds_to_break": ["O121–H124"], "pairs_that_the_search_drew_together": ["H118–O121"], "bonds_free_to_break_or_stay": ["Ta127–F128", "O115–H118"]}, "outcome": "Two saddles were found on the path. The path's largest rise is from the adsorbed complex to the products apart.", "values": [{"quantity": "barrier", "definition": "The energy of saddle 2 less that of the adsorbed complex. It's the path's largest rise from a minimum to a later saddle. The path itself starts 0.82 eV above the latter, and no barrier between those two was calculated.", "eV": {"r²SCAN+rVV10": 1.29, "HSE06-D3(BJ)": 1.25, "rev-vdW-DF2": 1.14, "RPBE": 1.1}, "agreement": "The slab's 3 methods with dispersion span 0.15 eV, or 12% of r²SCAN+rVV10's value.", "zero_point_term_to_add_eV": {"r²SCAN+rVV10": -0.07}}, {"quantity": "saddle's energy from the gas", "definition": "The energy of saddle 2 less that of the reactants apart. It's negative where the saddle lies below the gas's level.", "eV": {"r²SCAN+rVV10": -2.53, "HSE06-D3(BJ)": -2.42, "rev-vdW-DF2": -1.97, "RPBE": -0.38}, "agreement": "The slab's 3 methods with dispersion agree on the sign, and span 0.56 eV, or 22% of r²SCAN+rVV10's value. RPBE, without dispersion, has the same sign as r²SCAN+rVV10.", "zero_point_term_to_add_eV": {"r²SCAN+rVV10": -0.01}}, {"quantity": "reverse barrier, out of an earlier well", "definition": "The energy of saddle 1 less that of intermediate 2. It's the largest such rise on the way back from the path's end. Intermediate 2 comes before the step's own change is complete, and from the path's end back to it the largest rise is only 0.00 eV in r²SCAN+rVV10.", "eV": {"r²SCAN+rVV10": 0.72, "HSE06-D3(BJ)": 0.73, "rev-vdW-DF2": 0.75, "RPBE": 0.71}, "agreement": "The slab's 3 methods with dispersion span 0.03 eV, or 4% of r²SCAN+rVV10's value.", "zero_point_term_to_add_eV": {"r²SCAN+rVV10": -0.03}}, {"quantity": "largest rise", "definition": "Each method's own largest rise from one state to a later one, between the reactants and the products, among the states that it calculated. In r²SCAN+rVV10 it's from the adsorbed complex to the products apart.", "eV": {"r²SCAN+rVV10": 2.0, "HSE06-D3(BJ)": 1.76, "rev-vdW-DF2": 1.75, "RPBE": 1.31}, "agreement": "The slab's 3 methods with dispersion span 0.25 eV, or 12% of r²SCAN+rVV10's value.", "zero_point_term_to_add_eV": {"r²SCAN+rVV10": -0.14}}, {"quantity": "adsorption energy", "definition": "The energy of the adsorbed complex less that of the reactants apart. It's negative where the gas binds, before it reacts. Places near the reacting sites were searched, and DFT also began from the lowest pose of a separate search over the whole face.", "eV": {"r²SCAN+rVV10": -3.82, "HSE06-D3(BJ)": -3.67, "rev-vdW-DF2": -3.1, "RPBE": -1.48}, "agreement": "The slab's 3 methods with dispersion agree on the sign, and span 0.72 eV, or 19% of r²SCAN+rVV10's value. RPBE, without dispersion, has the same sign as r²SCAN+rVV10.", "zero_point_term_to_add_eV": {"r²SCAN+rVV10": 0.06}}, {"quantity": "reaction energy", "definition": "The energy of the products apart less that of the reactants apart. It's negative where the step releases energy. The surface after was relaxed from this path's end, and may not be in its lowest form.", "eV": {"r²SCAN+rVV10": -1.82, "HSE06-D3(BJ)": -1.91, "rev-vdW-DF2": -1.36, "RPBE": -0.17}, "agreement": "The slab's 3 methods with dispersion agree on the sign, and span 0.55 eV, or 30% of r²SCAN+rVV10's value. RPBE, without dispersion, has the same sign as r²SCAN+rVV10.", "zero_point_term_to_add_eV": {"r²SCAN+rVV10": -0.07}}, {"quantity": "reaction energy to the lowest product found", "definition": "The same equation's energy, to the lowest product of a separate search over sites and conformers, which a learned potential proposed and DFT relaxed. No path to that product was calculated. This case's series take this value. Its route or site, before it relaxed: at an OH bonded to one Hf, with that group's own hydrogen, from a start that also touches an O atom bonded to three Hf. In it O109 is bonded to Ta127, Hf100, Hf97 and Hf107; O121 is bonded to Ta127 and Hf97; Ta127 is bonded to O121, F131, F132, F130, O109 and F128.", "eV": {"r²SCAN+rVV10": -2.23, "HSE06-D3(BJ)": -2.35, "rev-vdW-DF2": -1.79, "RPBE": -0.7}, "agreement": "The slab's 3 methods with dispersion agree on the sign, and span 0.56 eV, or 25% of r²SCAN+rVV10's value. RPBE, without dispersion, has the same sign as r²SCAN+rVV10."}, {"quantity": "reaction energy before anything leaves", "definition": "The energy of the path's end less that of the reactants apart.", "eV": {"r²SCAN+rVV10": -2.53, "HSE06-D3(BJ)": -2.44, "rev-vdW-DF2": -1.96, "RPBE": -0.39}, "agreement": "The slab's 3 methods with dispersion agree on the sign, and span 0.57 eV, or 23% of r²SCAN+rVV10's value. RPBE, without dispersion, has the same sign as r²SCAN+rVV10.", "zero_point_term_to_add_eV": {"r²SCAN+rVV10": 0.03}}, {"quantity": "desorption energy of what leaves", "definition": "The energy of the products apart less that of the path's end. It includes the surface's relaxation afterwards, and no barrier to it was searched for.", "eV": {"r²SCAN+rVV10": 0.71, "HSE06-D3(BJ)": 0.53, "rev-vdW-DF2": 0.6, "RPBE": 0.23}, "agreement": "The slab's 3 methods with dispersion agree on the sign, and span 0.18 eV, or 25% of r²SCAN+rVV10's value. RPBE, without dispersion, has the same sign as r²SCAN+rVV10.", "zero_point_term_to_add_eV": {"r²SCAN+rVV10": -0.1}}], "rate_constants": {"about": "log₁₀ of rates in s⁻¹ over one saddle at one site, by harmonic transition-state theory. Each takes its method's energies, and r²SCAN+rVV10's quantum vibrations of the atoms that the zero-point terms cover, with those under 50 cm⁻¹ raised to that. The spread is that of the methods with dispersion. It isn't the whole error, since tunnelling, other paths, anharmonic motion and the other atoms' entropy are left out. None is given where a barrier is too low for the theory, or from a molecule that the method binds by under 3kT. They haven't been checked against measurements, and aren't rates of growth or etching.", "tables": [{"of": "From the adsorbed complex over saddle 2. The molecule can desorb instead, so this doesn't rank gases by how readily they react. The products lie above this saddle, so the whole step can be far slower.", "rates": [{"celsius": 100, "log10_per_second": {"r²SCAN+rVV10": -4.0, "HSE06-D3(BJ)": -3.4, "rev-vdW-DF2": -1.9, "RPBE": -1.4}, "spread_in_decades": 2.1}, {"celsius": 200, "log10_per_second": {"r²SCAN+rVV10": -0.5, "HSE06-D3(BJ)": 0.0, "rev-vdW-DF2": 1.2, "RPBE": 1.6}, "spread_in_decades": 1.7}, {"celsius": 300, "log10_per_second": {"r²SCAN+rVV10": 1.7, "HSE06-D3(BJ)": 2.2, "rev-vdW-DF2": 3.1, "RPBE": 3.5}, "spread_in_decades": 1.4}, {"celsius": 400, "log10_per_second": {"r²SCAN+rVV10": 3.3, "HSE06-D3(BJ)": 3.7, "rev-vdW-DF2": 4.5, "RPBE": 4.8}, "spread_in_decades": 1.2}]}]}, "notes": ["Where two minima follow each other on the path, the saddle between them wasn't located. They can differ in conformation or in bonding.", "HSE06-D3(BJ)'s exact exchange is on VASP's coarser grid (PRECFOCK = Fast). "], "states": {"about": "All of these are r²SCAN+rVV10's, unless a key names another method. An atom's number is its place in the cell, and a bonded neighbour is any atom within about 1.3 times the sum of the covalent radii, which at a saddle can be a mere contact. Energies count from the surface before the step, with any arriving gas far away. An imaginary wavenumber is from DFT's curvature along a direction that the optimiser's model gave, so its size is roughly a lower limit. Stiff vibrations are the harmonic ones above 1300 cm⁻¹, of the atoms around the reacting bonds alone. A slab's gap and edges are those of the whole thin slab at its k-points, surface states and underside included, so they aren't the material's own. Where a molecule has no bound empty level, its LUMO is a state of its box. The dipole is the whole cell's, and is positive where its positive end is on top. Bader's charges are from VASP's smooth valence density, in basins that critic2 found, and in tests lay up to 0.23 e from those of our DFT code (about 6% of Si's, and 10% of H's). ", "in_order": [{"state": "the surface before the step", "is": "a minimum", "lengths_Å": {"O121–H124": 0.96, "H118–O121": 1.73, "O115–H118": 1.0}, "stiff_vibrations_per_cm": [3116, 3812], "bonded_neighbours_Å": {"O115": "H118 1.00, Hf108 2.12, Hf92 2.16", "H118": "O115 1.00", "O121": "H124 0.96, Hf97 2.04", "H124": "O121 0.96"}, "bader_charges_e": {"O115": -1.34, "H118": 0.68, "O121": -1.28, "H124": 0.61}, "gap_eV": {"r²SCAN+rVV10": 4.84, "HSE06-D3(BJ)": 5.93}, "band_edges_from_the_vacuum_eV": {"r²SCAN+rVV10": {"highest_filled": -7.02, "lowest_empty": -2.18}, "HSE06-D3(BJ)": {"highest_filled": -7.76, "lowest_empty": -1.83}}, "dipole_e_Å": 0.0}, {"state": "the arriving gas", "is": "a molecule of TaF₅", "lengths_Å": {"Ta127–F128": 1.84}, "bonded_neighbours_Å": {"Ta127": "F128 1.84, F130 1.84, F132 1.84, F129 1.88, F131 1.88", "F128": "Ta127 1.84"}, "bader_charges_e": {"Ta127": 3.14, "F128": -0.61}, "homo_lumo_gap_eV": {"r²SCAN+rVV10": 7.41, "HSE06-D3(BJ)": 8.9}}, {"state": "the adsorbed complex", "is": "a minimum off the path, the lowest that was found with the gas whole, which may lie at another site", "energy_eV": -3.82, "lengths_Å": {"Ta127–F128": 1.88, "Ta127–O109": 2.01, "F131–Hf107": 2.1}, "stiff_vibrations_per_cm": [3675, 3814], "bonded_neighbours_Å": {"Hf107": "O96 2.04, O83 2.05, O114 2.15, O116 2.16, O85 2.17, O109 2.42, F131 2.10", "O109": "Ta127 2.01, Hf100 2.24, Hf97 2.26, Hf107 2.42", "Ta127": "F128 1.88, F132 1.90, F129 1.91, F130 2.06, F131 2.09, O109 2.01, O121 2.10", "F128": "Ta127 1.88", "F131": "Ta127 2.09, Hf107 2.10"}, "bader_charges_e": {"Hf107": 2.69, "O109": -1.31, "Ta127": 3.14, "F128": -0.65, "F131": -0.73, "sum over the atoms from the gas": -0.32}, "gap_eV": {"r²SCAN+rVV10": 4.39, "HSE06-D3(BJ)": 5.53}, "dipole_e_Å": -0.32}, {"state": "the path's start", "is": "a minimum", "energy_eV": -3.0, "lengths_Å": {"H124–F128": 5.92, "Ta127–O115": 2.18, "O121–H124": 0.96, "H118–O121": 4.16, "Ta127–F128": 1.89, "O115–H118": 0.97}, "other_bonds_since_the_reactants": "Hf102–F130, Hf107–O121, Hf108–F129 and O110–Ta127 formed"}, {"state": "saddle 1", "is": "a saddle", "energy_eV": -2.69, "lengths_Å": {"H124–F128": 5.04, "Ta127–O115": 2.18, "O121–H124": 0.96, "H118–O121": 3.99, "Ta127–F128": 1.9, "O115–H118": 0.97}, "angles_deg": {"O121–H124–F128": 110, "Ta127–F128–H124": 119, "F128–Ta127–O115": 80, "H118–O115–Ta127": 104}, "stiff_vibrations_per_cm": [3725, 3798], "bonded_neighbours_Å": {"O115": "H118 0.97, Ta127 2.18, Hf92 2.23, Hf108 2.31", "H118": "O115 0.97", "O121": "H124 0.96, Hf97 2.06", "H124": "O121 0.96", "Ta127": "F132 1.88, F131 1.88, F128 1.90, F130 2.02, F129 2.15, O110 2.02, O115 2.18", "F128": "Ta127 1.90"}, "bader_charges_e": {"O115": -1.32, "H118": 0.66, "O121": -1.3, "H124": 0.62, "Ta127": 3.12, "F128": -0.66}, "gap_eV": {"r²SCAN+rVV10": 4.34, "HSE06-D3(BJ)": 5.51}, "dipole_e_Å": -0.42, "other_bonds_since_the_reactants": "Hf102–F130, Hf108–F129 and O110–Ta127 formed"}, {"state": "intermediate 1", "is": "a minimum", "energy_eV": -3.41, "lengths_Å": {"H124–F128": 3.71, "Ta127–O115": 2.01, "O121–H124": 0.97, "H118–O121": 1.0, "Ta127–F128": 1.88, "O115–H118": 1.74}, "other_bonds_since_the_reactants": "Hf102–F130, Hf108–F129 and O110–Ta127 formed"}, {"state": "intermediate 2", "is": "a minimum", "energy_eV": -3.41, "lengths_Å": {"H124–F128": 2.83, "Ta127–O115": 2.01, "O121–H124": 1.0, "H118–O121": 0.96, "Ta127–F128": 1.88, "O115–H118": 3.21}, "stiff_vibrations_per_cm": [1629, 3178, 3779], "bonded_neighbours_Å": {"O115": "Ta127 2.01, Hf92 2.13, Hf108 2.19", "H118": "O121 0.96", "O121": "H118 0.96, H124 1.00, Hf97 2.26", "H124": "O121 1.00", "Ta127": "F128 1.88, F131 1.89, F132 1.91, F130 2.05, F129 2.16, O115 2.01, O110 2.16", "F128": "Ta127 1.88"}, "bader_charges_e": {"O115": -1.28, "H118": 0.65, "O121": -1.31, "H124": 0.7, "Ta127": 3.12, "F128": -0.64}, "gap_eV": {"r²SCAN+rVV10": 4.79, "HSE06-D3(BJ)": 5.93}, "dipole_e_Å": -0.58, "other_bonds_since_the_reactants": "Hf102–F130, Hf108–F129 and O110–Ta127 formed"}, {"state": "saddle 2", "is": "a saddle", "energy_eV": -2.53, "lengths_Å": {"H124–F128": 1.07, "Ta127–O115": 1.93, "O121–H124": 1.4, "H118–O121": 0.96, "Ta127–F128": 2.32, "O115–H118": 3.5}, "angles_deg": {"O121–H124–F128": 173, "Ta127–F128–H124": 115, "F128–Ta127–O115": 68, "H118–O115–Ta127": 116}, "stiff_vibrations_per_cm": [1406, 1598, 3770], "bonded_neighbours_Å": {"O115": "Ta127 1.93, Hf92 2.06, Hf108 2.16", "H118": "O121 0.96", "O121": "H118 0.96, Hf97 2.12", "H124": "F128 1.07", "Ta127": "F131 1.87, F132 1.87, F130 2.02, F129 2.11, F128 2.32, O115 1.93, O110 2.07", "F128": "H124 1.07, Ta127 2.32"}, "bader_charges_e": {"O115": -1.22, "H118": 0.62, "O121": -1.29, "H124": 0.73, "Ta127": 3.1, "F128": -0.76}, "gap_eV": {"r²SCAN+rVV10": 4.72, "HSE06-D3(BJ)": 5.86}, "dipole_e_Å": -0.51, "other_bonds_since_the_reactants": "Hf102–F130, Hf108–F129 and O110–Ta127 formed"}, {"state": "the path's end", "is": "a minimum", "energy_eV": -2.53, "lengths_Å": {"H124–F128": 1.01, "Ta127–O115": 1.93, "O121–H124": 1.55, "H118–O121": 0.96, "Ta127–F128": 2.42, "O115–H118": 3.55}, "stiff_vibrations_per_cm": [2420, 3773], "bonded_neighbours_Å": {"O115": "Ta127 1.93, Hf92 2.07, Hf108 2.17", "H118": "O121 0.96", "O121": "H118 0.96, Hf97 2.08", "H124": "F128 1.01", "Ta127": "F132 1.87, F131 1.87, F130 2.01, F129 2.12, F128 2.42, O115 1.93, O110 2.05", "F128": "H124 1.01, Ta127 2.42"}, "bader_charges_e": {"O115": -1.22, "H118": 0.63, "O121": -1.29, "H124": 0.75, "Ta127": 3.09, "F128": -0.78}, "gap_eV": {"r²SCAN+rVV10": 4.71, "HSE06-D3(BJ)": 5.85}, "dipole_e_Å": -0.5, "other_bonds_since_the_reactants": "Hf102–F130, Hf108–F129 and O110–Ta127 formed"}, {"state": "the surface after the step", "is": "a minimum", "lengths_Å": {"Ta127–O115": 1.92, "H118–O121": 0.96, "O115–H118": 3.91}, "stiff_vibrations_per_cm": [3847], "bonded_neighbours_Å": {"O115": "Ta127 1.92, Hf92 2.11, Hf108 2.22", "H118": "O121 0.96", "O121": "H118 0.96, Hf97 1.97", "Ta127": "F132 1.87, F131 1.89, F130 2.00, F129 2.16, O115 1.92, O110 2.03, O104 2.34"}, "bader_charges_e": {"O115": -1.22, "H118": 0.62, "O121": -1.26, "Ta127": 3.06}, "gap_eV": {"r²SCAN+rVV10": 4.59, "HSE06-D3(BJ)": 5.74}, "band_edges_from_the_vacuum_eV": {"r²SCAN+rVV10": {"highest_filled": -7.55, "lowest_empty": -2.96}, "HSE06-D3(BJ)": {"highest_filled": -8.36, "lowest_empty": -2.62}}, "dipole_e_Å": -0.43, "other_bonds_since_the_reactants": "Hf102–F130, O104–Ta127, Hf108–F129 and O110–Ta127 formed"}, {"state": "the leaving gas", "is": "a molecule of HF", "lengths_Å": {"H124–F128": 0.92}, "stiff_vibrations_per_cm": [4045], "bonded_neighbours_Å": {"H124": "F128 0.92", "F128": "H124 0.92"}, "bader_charges_e": {"H124": 0.76, "F128": -0.76}, "homo_lumo_gap_eV": {"r²SCAN+rVV10": 9.72, "HSE06-D3(BJ)": 10.73}}]}, "structures": {"about": "Positions in Å of the reacting groups and the atoms that hold them, with the vacuum along +z. The slab is periodic in its plane, so two bonded atoms may be printed a cell apart. The minima and saddles are r²SCAN+rVV10's.", "the path's start": "Hf92 7.77 5.32 14.43; Hf97 8.35 9.39 14.72; Hf102 4.51 3.12 14.87; Hf107 4.21 -0.24 15.19; Hf108 5.00 7.33 15.11; O110 4.36 5.23 15.63; O115 6.72 6.23 16.19; H118 7.25 6.74 16.81; O121 9.26 10.36 16.43; H124 8.83 11.11 16.87; Ta127 5.30 5.12 17.42; F128 6.09 6.21 18.75; F129 4.53 7.10 17.11; F130 4.70 3.23 17.04; F131 6.84 4.09 17.75; F132 3.83 5.00 18.58", "saddle 1": "Hf92 7.77 5.33 14.43; Hf97 8.33 9.39 14.74; Hf102 4.52 3.12 14.87; Hf107 4.27 -0.22 15.12; Hf108 5.00 7.33 15.11; O110 4.38 5.23 15.63; O115 6.73 6.24 16.18; H118 7.26 6.74 16.82; O121 8.80 10.41 16.47; H124 9.19 9.95 17.22; Ta127 5.32 5.13 17.41; F128 6.14 6.23 18.73; F129 4.54 7.10 17.11; F130 4.72 3.24 17.04; F131 6.86 4.10 17.74; F132 3.87 5.01 18.60", "saddle 2": "Hf92 7.74 5.35 14.43; Hf97 8.24 9.26 14.84; Hf102 4.49 3.10 14.90; Hf107 4.32 -0.25 15.05; Hf108 5.00 7.29 14.99; O110 4.27 5.19 15.57; O115 6.65 6.26 15.93; H118 8.77 8.66 17.33; O121 7.94 8.59 16.83; H124 7.23 7.64 17.58; Ta127 5.57 5.26 17.18; F128 6.76 6.95 18.24; F129 4.57 7.11 17.02; F130 4.88 3.36 17.06; F131 7.09 4.35 17.78; F132 4.62 5.36 18.78", "the path's end": "Hf92 7.74 5.36 14.44; Hf97 8.25 9.27 14.84; Hf102 4.48 3.09 14.89; Hf107 4.33 -0.25 15.05; Hf108 5.00 7.30 15.01; O110 4.27 5.17 15.56; O115 6.65 6.26 15.95; H118 8.78 8.74 17.32; O121 7.96 8.67 16.82; H124 7.21 7.62 17.66; Ta127 5.56 5.21 17.16; F128 6.79 6.96 18.30; F129 4.58 7.08 17.03; F130 4.86 3.33 17.05; F131 7.09 4.32 17.78; F132 4.63 5.33 18.77"}, "notes_on_the_results": {"doubts": ["The path's start lies 0.82 eV above the adsorbed complex. No path up to it was converged, so a higher saddle may lie there. Or a much easier way may start from that complex.", "Another proposed path, which might be lower, came to nothing in DFT. It reacted in another way first."]}, "run_times": ["search for the step's paths with the learned potential PET-MAD and D3(BJ) (132 atoms): 7,379 s on 16 vCPUs (AMD EPYC).", "first guesses at the step's saddles with the learned potential PET-MAD and D3(BJ) (132 atoms): 411 s on 16 vCPUs (AMD EPYC).", "searches for saddles and their ends with a learned potential, and not DFT, 3 runs (132 atoms): 19 to 346 s each on one shared H100.", "turning groups about their bonds, with no energies: 3 s on 4 vCPUs (AMD EPYC).", "relaxations with a learned potential, and not DFT, 2 runs (130 to 132 atoms): 31 to 37 s each on one shared H100.", "checks of the proposed structures with the learned potential PET-MAD and D3(BJ), 2 runs (132 atoms): 31 to 348 s each on 8 vCPUs (AMD EPYC, Intel Xeon).", "r²SCAN+rVV10 relaxation in VASP, with the learned potential PET-MAD choosing the steps, 12 runs (126 to 132 atoms): 527 to 1,170 s each on 32 vCPUs (AMD EPYC, Intel Xeon).", "r²SCAN+rVV10 single point in VASP, after a rough start in RPBE, 18 runs (126 to 132 atoms): 334 to 880 s each on 32 vCPUs (AMD EPYC, Intel Xeon).", "r²SCAN+rVV10 relaxation of a molecule in VASP, with the learned potential PET-MAD choosing the steps, 2 runs (2 to 6 atoms): 94 to 268 s each on 8 vCPUs (AMD EPYC).", "r²SCAN+rVV10 single point of a molecule in VASP, after a rough start in RPBE, 2 runs (2 to 6 atoms): 166 to 239 s each on 8 vCPUs (AMD EPYC, Intel Xeon).", "r²SCAN+rVV10 search for saddles and their ends in VASP, with the learned potential PET-MAD choosing the steps, 3 runs (132 atoms): 8,980 to 73,094 s each on 32 vCPUs (AMD EPYC).", "search for the lowest product with the learned potential PET-MAD and D3(BJ) (132 atoms): 468 s on 16 vCPUs (AMD EPYC).", "relaxations with the learned potential PET-MAD and D3(BJ) (130 atoms): 60 s on 16 vCPUs (AMD EPYC).", "rev-vdW-DF2 single point in VASP, after a rough start in RPBE, 8 runs (126 to 132 atoms): 370 to 1,165 s each on 16 vCPUs (AMD EPYC, Intel Xeon).", "RPBE single point in VASP, after a rough start in RPBE, 8 runs (126 to 132 atoms): 314 to 563 s each on 16 vCPUs (AMD EPYC, Intel Xeon).", "HSE06-D3(BJ) single point in VASP, after a rough start in RPBE, 8 runs (126 to 132 atoms): 1,044 to 2,363 s each on 32 vCPUs (AMD EPYC, Intel Xeon).", "rev-vdW-DF2 single point of a molecule in VASP, after a rough start in RPBE, 2 runs (2 to 6 atoms): 35 to 202 s each on 8 vCPUs (AMD EPYC).", "RPBE single point of a molecule in VASP, after a rough start in RPBE, 2 runs (2 to 6 atoms): 18 to 40 s each on 8 vCPUs (AMD EPYC).", "HSE06-D3(BJ) single point of a molecule in VASP, after a rough start in RPBE, 2 runs (2 to 6 atoms): 43 to 115 s each on 8 vCPUs (AMD EPYC, Intel Xeon).", "r²SCAN+rVV10 force constants by finite differences in VASP, 7 runs (126 to 132 atoms): 5,380 to 12,489 s each on 32 vCPUs (AMD EPYC, Intel Xeon).", "r²SCAN+rVV10 force constants by finite differences in VASP, 2 runs (2 to 6 atoms): 315 to 1,301 s each on 8 vCPUs (AMD EPYC)."]}